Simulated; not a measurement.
{"step": "Ni(C2H5)Cl* → NiCl* + C2H5*", "face": "NiAl(110)", "about": "Part of a network of reactions for the thermal atomic layer deposition of NiAl on itself. The slab was cut from the crystal at rev-vdW-DF2's lattice (a = 2.881 Å), and is 6.2 Å thick, with its lowest 50% of atoms held and Al and Ni outermost. In rev-vdW-DF2 it had the lowest surface energy of 8 endings of 5 low-index faces that aren't polar, each in its smallest cell, at chemical potentials midway between those of the film's equilibria with its two neighbouring solids. In rev-vdW-DF2's tests of this slab with Cl, CO and an adatom, a finer k-mesh than the energies' moved an energy of adsorption by up to 0.02 eV (1.2%), a wider cell (where the site was the same) by 0.01 eV (1.1%), and more held layers by 0.04 eV (2.9%), where the percentages are of those energies' mean size.", "method": "Plane-wave PAW DFT in our DFT code. rev-vdW-DF2 made the structures and vibrations, from starts that learned potentials proposed, and r²SCAN+rVV10, optB88-vdW and RPBE are single points on those structures. optB88-vdW is close kin to rev-vdW-DF2, so their agreement shows little, and RPBE has no dispersion, so it binds large fragments too weakly. A star marks what is adsorbed. Each fragment is alone in its cell on a clean face, where a film that grows is crowded and rough. Energies are electronic, with no zero-point energy unless they say so. The slab is Al32Ni32, with its lowest 32 atoms held, in a cell of 0.94 nm² by 22.5 Å, with a dipole correction. Its k-mesh is 2×2 shifted for structures and 3×3 for energies, which are extrapolated from a Gaussian smearing of 0.2 eV. Each energy had a search for lower electronic states. rev-vdW-DF2's also tested for a magnet, and the other methods have spin only where it found one. Wavenumbers are with the slab held still, so by the reduced mass the stretch of a bond to one of its atoms is too low, by up to about half where that atom is much the lighter. Reactants and products are each at their lowest found, and apart, from runs that aren't among those timed here. Atoms count as bonded within 1.22 times the sum of their covalent radii plus 0.1 Å, and hollows of different stacking aren't told apart.", "search": "The learned potential PET-MAD began 18 scans and 40 guesses with the bonds half made, and refined the lowest, which it also tried at 24 other places. Another learned potential climbed from 32 copies of the lowest tops. DFT tried 4 of the lowest paths, and a lower one may exist. Moves between sites and conformers are taken to be faster than the step. One calculator jumped between all these structures, which is the likely cause of any warning on its trajectory's energy.", "known_errors": ["Against 15 barriers of small molecules on Ru, Rh, Ir and NiAl, derived from measurements (three are those of functionals that match molecular beams, one of them RPBE), the mean absolute error was 0.41 eV (46% of the mean size) in rev-vdW-DF2, 0.50 (55%) in r²SCAN+rVV10, 0.35 (39%) in optB88-vdW and 0.16 (18%) in RPBE. On average rev-vdW-DF2 put the 7 from the gas 0.56 eV (77%) too low, the 5 splittings on the surface 0.29 eV (31%) too low and the 3 recombinations 0.28 eV (22%) too high. In rev-vdW-DF2, 29 differences between them of over 0.2 eV (0.87 on average) were 58% off, and 86% had the right sign. So rev-vdW-DF2 missed our pass mark (0.2 eV and 25%, with differences under 50% off and 85% right in sign). RPBE met it. Trends between faces are barely tested. No measured case had a halogen, a precursor or a large ligand, or was on Mo or a silicide.", "In all 26 whole reactions that were checked against tabulated enthalpies (of metal halides, carbonyls and RuO₄), all four methods put the way from the gaseous precursor to the film too far uphill, by a mean 1.6 to 1.9 eV a molecule (47% to 57% of the mean size). Their spread doesn't show this error, and how it's shared among the steps is unknown.", "A random 162 steps were searched again on PET-MAD alone, about three times as hard and from another seed. In rev-vdW-DF2 its top was over 0.1 eV lower (about 14% of a typical barrier) in 24, and that much higher in 11. Only 10 of the lower ones were converged saddles that lead to the products, and those were at most 0.5 eV lower.", "As a test of the program alone, VASP made r²SCAN+rVV10 single points on the same structures for 1099 steps of smaller fragments without spin. Its barriers differed from our DFT code's by a mean 0.004 eV (0.6% of their mean size), and by at most 0.03."], "outcome": "The top is a saddle that was converged on DFT's forces, with a negative curvature along its mode. DFT relaxations from its two sides gave the structures before and after it. Those could stop at 0.05 eV/Å, so either may be a shelf and no true minimum. The Ni–C distance is already 2.53 Å in the minimum before this saddle, which is past what counts as a bond. DFT also followed that first stretch, and its top lies 0.01 eV lower in rev-vdW-DF2.", "top_above_the_reactants_eV": {"rev-vdW-DF2": 0.65, "r²SCAN+rVV10": 0.77, "optB88-vdW": 0.59, "RPBE": 0.71, "range": "0.18 eV, 26% of their mean size (0.18 eV without RPBE)"}, "reaction_energy_eV": {"rev-vdW-DF2": 0.48, "r²SCAN+rVV10": 0.66, "optB88-vdW": 0.41, "RPBE": 0.42, "range": "0.25 eV, 51% of their mean size (0.25 eV without RPBE)", "signs": "agree"}, "rates": {"about": "By transition-state theory, at kT/h over the highest in free energy of the top and the two sides, with no tunnelling, diffusion or count of equivalent paths. Where two fragments meet, a constant is per site, and is to be multiplied by both coverages. The adsorbate's atoms vibrate harmonically on a rigid slab, with imaginary modes and those under 50 cm⁻¹ raised to that, which understates the entropy of what is loosely bound.", "°C": [200, 300, 400], "forward": {"rev-vdW-DF2_zero_point_change_to_the_top_eV": -0.01, "rev-vdW-DF2_prefactor_over_the_top_at_300_°C_per_s": "1.1e+12", "log10_rate_constant_per_s": {"rev-vdW-DF2": [5.3, 6.5, 7.3], "r²SCAN+rVV10": [4.0, 5.4, 6.4], "optB88-vdW": [6.0, 7.0, 7.8], "RPBE": [4.6, 5.9, 6.8], "range": [2.0, 1.6, 1.4], "range_without_RPBE": [2.0, 1.6, 1.4]}}, "backward": {"rev-vdW-DF2_zero_point_change_to_the_top_eV": -0.02, "rev-vdW-DF2_prefactor_over_the_top_at_300_°C_per_s": "6.4e+11", "log10_rate_constant_per_s": {"rev-vdW-DF2": [10.3, 10.6, 10.7], "r²SCAN+rVV10": [10.9, 11.1, 11.2], "optB88-vdW": [10.1, 10.4, 10.6], "RPBE": [8.9, 9.4, 9.8], "range": [2.0, 1.7, 1.4], "range_without_RPBE": [0.8, 0.7, 0.6]}}}, "in_rev-vdW-DF2": {"apart": {"Ni(C2H5)Cl*": "Ni to 2 Al and 2 Ni; C to 1 Al; Cl to 1 Al", "NiCl*": "Ni to 2 Al and 2 Ni; Cl to 1 Al", "C2H5*": "C to 1 Al"}, "along_the_path": {"before": {"eV_against_the_top_on_the_structures_mesh": -0.02, "parting_Ni1–C5_Å": 2.53, "bonded": "Ni to 2 Al and 2 Ni; C to 1 Al; Cl to 1 Al"}, "top": {"eV_against_the_top_on_the_structures_mesh": 0.0, "parting_Ni1–C5_Å": 2.84, "bonded": "Ni to 2 Al and 2 Ni; C to 1 Al; Cl to 1 Al"}, "after": {"eV_against_the_top_on_the_structures_mesh": -0.04, "parting_Ni1–C5_Å": 3.1, "bonded": "Ni to 2 Al and 2 Ni; C to 1 Al and 1 Ni; Cl to 1 Al"}}, "at_the_top": {"bonds_to_the_slab_Å": {"Ni1–Ni(s)": [2.31, 2.52], "Ni1–Al(s)": [2.31, 2.81], "C2–Al(s)": [2.07], "Cl9–Al(s)": [2.41]}, "own_bonds_Å": {"C2–H3": 1.1, "C2–H4": 1.11, "C2–C5": 1.53, "C5–H6": 1.1, "C5–H7": 1.12, "C5–H8": 1.1, "Ni1–Cl9": 2.24}, "bader_charge_e": -1.54, "bader_charges_e": {"Ni1": -0.24, "C2": -0.6, "H3": -0.0, "H4": -0.02, "C5": 0.02, "H6": 0.01, "H7": -0.04, "H8": 0.01, "Cl9": -0.68}, "work_function_eV": {"clean": 4.89, "with_it": 4.72}, "d_band_centre_of_the_bonded_atoms_when_clean_eV": -1.53, "largest_move_of_a_slab_atom_Å": 0.28, "wavenumbers_cm-1": "6i 69 72 99 140 154 161 194 201 250 270 383 546 877 904 963 1120 1192 1330 1359 1412 1436 2751 2840 2922 2932 2986", "structure_Å": "Ni1 0.00 0.00 1.59; C2 -2.81 1.91 2.09; H3 -3.74 1.37 2.33; H4 -3.08 2.98 2.10; C5 -1.73 1.64 3.14; H6 -0.83 2.26 2.98; H7 -1.40 0.57 3.12; H8 -2.08 1.82 4.17; Cl9 1.89 0.79 2.48; Al(s) 1.10 -1.22 -0.03; Al(s) -2.19 1.16 0.26; Ni(s) -1.42 -1.17 -0.13; Ni(s) 0.26 1.31 -0.29; Al(s) 2.71 1.19 0.25"}}, "run_times": ["a search for a fragment's poses with the learned potential PET-MAD (73 atoms): 815 s on 16 vCPUs (Intel Xeon).", "a search for a step's saddles with the learned potential PET-MAD (73 atoms): 1,028 s on 16 vCPUs (AMD EPYC).", "rev-vdW-DF2 search for a saddle and its ends in our DFT code, with the learned potential PET-MAD choosing the steps, 3 runs (73 atoms): 532 to 786 s each on 16 vCPUs (AMD EPYC, Intel Xeon).", "rev-vdW-DF2 relaxation of a slab in our DFT code (64 atoms): 23 s on 16 vCPUs (AMD EPYC).", "rev-vdW-DF2 single point on a slab in our DFT code, with a search for lower electronic states, 3 runs (64 to 73 atoms): 11 to 148 s each on 16 vCPUs (AMD EPYC).", "r²SCAN+rVV10 single point on a slab in our DFT code, with a search for lower electronic states, 2 runs (64 to 73 atoms): 71 to 192 s each on 16 vCPUs (AMD EPYC).", "optB88-vdW single point on a slab in our DFT code, with a search for lower electronic states, 2 runs (64 to 73 atoms): 18 to 35 s each on 16 vCPUs (AMD EPYC).", "RPBE single point on a slab in our DFT code, with a search for lower electronic states, 2 runs (64 to 73 atoms): 17 to 100 s each on 16 vCPUs (AMD EPYC, Intel Xeon).", "searches for saddles and their ends with a learned potential, and not DFT (73 atoms): 23 s on one shared H100.", "rev-vdW-DF2 force constants of an adsorbate by finite differences in our DFT code, 2 runs (73 atoms): 205 to 663 s each on 16 vCPUs (AMD EPYC, Intel Xeon)."]}